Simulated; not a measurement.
{"formula": "Gd2RhAu", "space_group": "Amm2", "property": "electric field gradients and quadrupole couplings", "method": {"name": "r²SCAN", "program": "dft", "known_error": "These runs use the DFT code's usual PAW data, as the ground state did."}, "notes": ["The gradients are for atoms at rest. Vzz is the tensor's principal value of largest size. A coupling is the size of eQVzz/h, for the isotope's tabulated quadrupole moment Q (Stone, IAEA, INDC(NDS)-0833, 2021). A site's number counts its element's sites in the structure's order.", "Spin–orbit coupling is left out, which can move the gradients at and beside Gd and Au. In our tests it moved some heavy elements' by next to nothing, and Bi's in Bi₂Se₃ by over half.", "The gradient at Gd1 and Gd2 is less sure than the known error says: in our tests on three metals, Gd's was 0.4 to 1.6 times the measured one.", "The gradients are those of the magnetic state, whose order, uneven filling of the orbitals or slight distortion can give a site a gradient or an asymmetry that the structure's symmetry forbids. Where it makes a site's atoms differ, the largest is given. An NQR line leaves out the hyperfine field of that order, which would split it.", "The remaining notes are on the crystal's structure and ground state.", "r²SCAN can choose the wrong magnetic order in a metal."], "caution": "Some of these results are doubtful; see the notes after them.", "values": {"sites": {"Gd1": {"Vzz_1e21_V_per_m2": -2.34, "asymmetry": 0.23, "isotope": "155Gd", "quadrupole_coupling_size_MHz": 72.0, "highest_NQR_line_MHz": 36.3}, "Gd2": {"Vzz_1e21_V_per_m2": 2.3, "asymmetry": 0.12, "isotope": "155Gd", "quadrupole_coupling_size_MHz": 70.5, "highest_NQR_line_MHz": 35.3}, "Rh": {"Vzz_1e21_V_per_m2": -3.4, "asymmetry": 0.29}, "Au": {"Vzz_1e21_V_per_m2": 15.9, "asymmetry": 0.64, "Vzz_axis": "along b", "isotope": "197Au", "quadrupole_coupling_size_MHz": 211, "highest_NQR_line_MHz": 112}}}, "structure": {"cell": {"a": 4.444, "b": 3.863, "c": 10.706}, "sites": [["Gd", "2a", 0, 0, 0], ["Gd", "2b", 0.5, 0, 0.282], ["Rh", "2a", 0, 0, 0.7378], ["Au", "2b", 0.5, 0, 0.5632]], "relaxed_in": "r²SCAN", "starting_structure": "a calculated one from the Open Quantum Materials Database"}, "ground_state": {"method": "r²SCAN", "program": "dft", "energy_above_hull_meV_per_atom": 8, "magnetic_order": "ferromagnetic"}, "notes_on_the_results": {"notes": ["By Löwdin's projections in the DFT code, Au's d orbitals hold 9.55 electrons, and dxy + dx²−y² − (dxz + dyz)/2 − dz² is −0.02, with z along the axis of Vzz. These counts move charge from anions to cations, so they compare only between sites with like neighbours, and to about 0.03 electron. A positive imbalance makes Vzz more positive, but uneven p orbitals, which aren't counted, often outweigh it.", "The gradient at Au is less sure than the known error says. Those of linear gold(I) were 11 to 38% too small, and those of square-planar gold(III) up to 1.9 mm/s off, most of all where the measured one is near zero.", "At Gd1, Gd2 and Rh, a coarser mesh of k-points may change the gradient by up to a quarter, or by 0.04 × 10²¹ V/m² where it is small.", "The remaining notes are on the crystal's structure and ground state.", "The crystal lies 8 meV per atom above another structure of this formula, one built by analogy with a form of La₂RhAu, in space group P2_1/m."]}, "run_times": {"this_property": ["r²SCAN single point with electric field gradients (4 atoms, 11,172 k-points, spin-polarised): 1.7 min on 16 vCPUs (AMD EPYC).", "r²SCAN single point with electric field gradients on a coarser k-mesh as a check (4 atoms, 4,680 k-points, spin-polarised): 5.2 min on 16 vCPUs (Intel Xeon).", "r²SCAN single point (4 atoms, 2,560 k-points, spin-polarised): 69 s on 16 vCPUs (AMD EPYC).", "Together these used 2.2 vCPU-hours."]}}